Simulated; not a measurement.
{"formula": "La5Ta2O12", "space_group": "C2/m", "property": "shifts of the vibrations at Γ with pressure", "method": {"name": "harmonic modes at Γ, from force constants by displacements in r²SCAN, in cells with 2% less and more volume, with the shape and atoms relaxed, in the same magnetic order", "program": "The DFT code, with our own scripts for the modes and their slopes", "known_error": "We haven't tested a magnet's slopes against measurement, but in 14 insulators without moments, half of 62 measured slopes, all under 10 cm⁻¹ per GPa, were met within 0.4."}, "notes": ["A Grüneisen parameter is −d ln ν/d ln V, and a slope is that times the frequency over the bulk modulus, both at zero pressure and 0 K.", "In our tests, two codes' Grüneisen parameters differed by up to 0.15 for lines above 170 cm⁻¹, and mostly by up to 0.4 for those from 90 to 150, and none under 90 was compared. For a line near 90 cm⁻¹ that pressure softens fast, they were −5.9 and −4.4.", "Polar modes are taken at their transverse frequencies.", "The magnetic order lowers the symmetry, and so splits some lines. Their means are given.", "The cell's angles change too, so the axes' changes needn't add up to the volume's.", "The values leave out spin–orbit coupling.", "The remaining notes are on the crystal's structure and ground state.", "r²SCAN can choose the wrong magnetic order, or give one to a crystal that really has none."], "caution": "The crystal's structure or ground state is in some doubt; see the notes after the results.", "structure": {"cell": {"a": 12.987, "b": 6.112, "c": 7.847, "beta": 107.43}, "sites": [["La", "2a", 0, 0, 0], ["La", "4i", 0.3073, 0, 0.1406], ["La", "4i", 0.3076, 0, 0.6685], ["Ta", "4h", 0, 0.2348, 0.5], ["O", "4i", 0.0014, 0, 0.6844], ["O", "4i", 0.4989, 0, 0.6717], ["O", "8j", 0.156, 0.2494, 0.0788], ["O", "8j", 0.1577, 0.2606, 0.5777]], "relaxed_in": "r²SCAN", "starting_structure": "a calculated one from the Alexandria database"}, "values": {"highest_mode_slope_cm-1_per_GPa": 4.4, "highest_mode_gruneisen_parameter": 0.86, "least_gruneisen_parameter_of_modes_from_50_cm-1": 0.3, "modes": [{"frequency_cm-1": 74, "symmetry": "Au", "allowed_in": "infrared", "gruneisen_parameter": 0.3, "slope_cm-1_per_GPa": 0.2, "kinetic_energy_and_motion": "Ta 56%, La 37%"}, {"frequency_cm-1": 87, "symmetry": "Bu", "allowed_in": "infrared", "gruneisen_parameter": 0.7, "slope_cm-1_per_GPa": 0.4, "kinetic_energy_and_motion": "La 70%, Ta 25%"}, {"frequency_cm-1": 93, "symmetry": "Bg", "allowed_in": "Raman", "gruneisen_parameter": 0.5, "slope_cm-1_per_GPa": 0.3, "kinetic_energy_and_motion": "Ta 68%, La 28%"}, {"frequency_cm-1": 106, "symmetry": "Ag", "allowed_in": "Raman", "gruneisen_parameter": 1.4, "slope_cm-1_per_GPa": 1.1, "kinetic_energy_and_motion": "La 98%"}, {"frequency_cm-1": 116, "symmetry": "Bu", "allowed_in": "infrared", "gruneisen_parameter": 1.7, "slope_cm-1_per_GPa": 1.4, "kinetic_energy_and_motion": "La 80%, Ta 16%"}, {"frequency_cm-1": 118, "symmetry": "Au", "allowed_in": "infrared", "gruneisen_parameter": 1.9, "slope_cm-1_per_GPa": 1.6, "kinetic_energy_and_motion": "La 97%"}, {"frequency_cm-1": 120, "symmetry": "Bg", "allowed_in": "Raman", "gruneisen_parameter": 1.4, "slope_cm-1_per_GPa": 1.2, "kinetic_energy_and_motion": "Ta 54%, La 43%"}, {"frequency_cm-1": 127, "symmetry": "Bu", "allowed_in": "infrared", "gruneisen_parameter": 2.5, "slope_cm-1_per_GPa": 2.2, "kinetic_energy_and_motion": "La 87%"}, {"frequency_cm-1": 133, "symmetry": "Au", "allowed_in": "infrared", "gruneisen_parameter": 1.7, "slope_cm-1_per_GPa": 1.6, "kinetic_energy_and_motion": "La 92%"}, {"frequency_cm-1": 134, "symmetry": "Ag", "allowed_in": "Raman", "gruneisen_parameter": 1.7, "slope_cm-1_per_GPa": 1.6, "kinetic_energy_and_motion": "La 97%"}, {"frequency_cm-1": 141, "symmetry": "Ag", "allowed_in": "Raman", "gruneisen_parameter": 1.7, "slope_cm-1_per_GPa": 1.7, "kinetic_energy_and_motion": "La 89%"}, {"frequency_cm-1": 152, "symmetry": "Bg", "allowed_in": "Raman", "gruneisen_parameter": 1.1, "slope_cm-1_per_GPa": 1.2, "kinetic_energy_and_motion": "La 56%, Ta 40%"}, {"frequency_cm-1": 156, "symmetry": "Bu", "allowed_in": "infrared", "gruneisen_parameter": 2.1, "slope_cm-1_per_GPa": 2.3, "kinetic_energy_and_motion": "La 60%, O 26%"}, {"frequency_cm-1": 166, "symmetry": "Bu", "allowed_in": "infrared", "gruneisen_parameter": 2.1, "slope_cm-1_per_GPa": 2.4, "kinetic_energy_and_motion": "La 62%, O 21%, Ta 17%"}, {"frequency_cm-1": 180, "symmetry": "Ag", "allowed_in": "Raman", "gruneisen_parameter": 0.86, "slope_cm-1_per_GPa": 1.1, "kinetic_energy_and_motion": "La 54%, O 31%"}, {"frequency_cm-1": 198, "symmetry": "Bu", "allowed_in": "infrared", "gruneisen_parameter": 1.88, "slope_cm-1_per_GPa": 2.6, "kinetic_energy_and_motion": "La 77%, O 20%"}, {"frequency_cm-1": 204, "symmetry": "Ag", "allowed_in": "Raman", "gruneisen_parameter": 0.4, "slope_cm-1_per_GPa": 0.6, "kinetic_energy_and_motion": "O 63%, Ta 25%"}, {"frequency_cm-1": 209, "symmetry": "Bg", "allowed_in": "Raman", "gruneisen_parameter": 1.74, "slope_cm-1_per_GPa": 2.6, "kinetic_energy_and_motion": "La 52%, O 30%, Ta 18%"}, {"frequency_cm-1": 219, "symmetry": "Ag", "allowed_in": "Raman", "gruneisen_parameter": 0.91, "slope_cm-1_per_GPa": 1.4, "kinetic_energy_and_motion": "La 42%, Ta 37%, O 21%"}, {"frequency_cm-1": 223, "symmetry": "Bg", "allowed_in": "Raman", "gruneisen_parameter": 2.58, "slope_cm-1_per_GPa": 4.0, "kinetic_energy_and_motion": "O 74%, La 17%"}, {"frequency_cm-1": 239, "symmetry": "Au", "allowed_in": "infrared", "gruneisen_parameter": 2.92, "slope_cm-1_per_GPa": 4.9, "kinetic_energy_and_motion": "O 86%"}, {"frequency_cm-1": 245, "symmetry": "Au", "allowed_in": "infrared", "gruneisen_parameter": 3.28, "slope_cm-1_per_GPa": 5.7, "kinetic_energy_and_motion": "O 97%"}, {"frequency_cm-1": 255, "symmetry": "Bu", "allowed_in": "infrared", "gruneisen_parameter": 0.71, "slope_cm-1_per_GPa": 1.3, "kinetic_energy_and_motion": "O 63%, La 19%, Ta 18%"}, {"frequency_cm-1": 268, "symmetry": "Bg", "allowed_in": "Raman", "gruneisen_parameter": 2.73, "slope_cm-1_per_GPa": 5.2, "kinetic_energy_and_motion": "O 98%"}, {"frequency_cm-1": 269, "symmetry": "Au", "allowed_in": "infrared", "gruneisen_parameter": 1.87, "slope_cm-1_per_GPa": 3.5, "kinetic_energy_and_motion": "O 99%"}, {"frequency_cm-1": 272, "symmetry": "Bu", "allowed_in": "infrared", "gruneisen_parameter": 1.83, "slope_cm-1_per_GPa": 3.5, "kinetic_energy_and_motion": "O 86%"}, {"frequency_cm-1": 274, "symmetry": "Au", "allowed_in": "infrared", "gruneisen_parameter": 2.36, "slope_cm-1_per_GPa": 4.6, "kinetic_energy_and_motion": "O 93%"}, {"frequency_cm-1": 285, "symmetry": "Bu", "allowed_in": "infrared", "gruneisen_parameter": 1.71, "slope_cm-1_per_GPa": 3.4, "kinetic_energy_and_motion": "O 76%, La 22%"}, {"frequency_cm-1": 302, "symmetry": "Au", "allowed_in": "infrared", "gruneisen_parameter": 1.44, "slope_cm-1_per_GPa": 3.1, "kinetic_energy_and_motion": "O 100%"}, {"frequency_cm-1": 307, "symmetry": "Bg", "allowed_in": "Raman", "gruneisen_parameter": 1.65, "slope_cm-1_per_GPa": 3.6, "kinetic_energy_and_motion": "O 97%"}, {"frequency_cm-1": 309, "symmetry": "Bg", "allowed_in": "Raman", "gruneisen_parameter": 1.42, "slope_cm-1_per_GPa": 3.1, "kinetic_energy_and_motion": "O 98%"}, {"frequency_cm-1": 318, "symmetry": "Ag", "allowed_in": "Raman", "gruneisen_parameter": 1.19, "slope_cm-1_per_GPa": 2.7, "kinetic_energy_and_motion": "O 97%"}, {"frequency_cm-1": 330, "symmetry": "Bg", "allowed_in": "Raman", "gruneisen_parameter": 1.61, "slope_cm-1_per_GPa": 3.7, "kinetic_energy_and_motion": "O 99%"}, {"frequency_cm-1": 335, "symmetry": "Ag", "allowed_in": "Raman", "gruneisen_parameter": 1.14, "slope_cm-1_per_GPa": 2.7, "kinetic_energy_and_motion": "O 98%"}, {"frequency_cm-1": 340, "symmetry": "Bu", "allowed_in": "infrared", "gruneisen_parameter": 1.53, "slope_cm-1_per_GPa": 3.7, "kinetic_energy_and_motion": "O 91%"}, {"frequency_cm-1": 353, "symmetry": "Au", "allowed_in": "infrared", "gruneisen_parameter": 2.35, "slope_cm-1_per_GPa": 5.8, "kinetic_energy_and_motion": "O 98%; stretches Ta–O"}, {"frequency_cm-1": 376, "symmetry": "Ag", "allowed_in": "Raman", "gruneisen_parameter": 1.04, "slope_cm-1_per_GPa": 2.8, "kinetic_energy_and_motion": "O 92%"}, {"frequency_cm-1": 390, "symmetry": "Ag", "allowed_in": "Raman", "gruneisen_parameter": 1.2, "slope_cm-1_per_GPa": 3.3, "kinetic_energy_and_motion": "O 99%"}, {"frequency_cm-1": 393, "symmetry": "Au", "allowed_in": "infrared", "gruneisen_parameter": 1.29, "slope_cm-1_per_GPa": 3.6, "kinetic_energy_and_motion": "O 99%; stretches Ta–O"}, {"frequency_cm-1": 395, "symmetry": "Bu", "allowed_in": "infrared", "gruneisen_parameter": 1.31, "slope_cm-1_per_GPa": 3.6, "kinetic_energy_and_motion": "O 98%"}, {"frequency_cm-1": 408, "symmetry": "Bu", "allowed_in": "infrared", "gruneisen_parameter": 1.1, "slope_cm-1_per_GPa": 3.2, "kinetic_energy_and_motion": "O 96%"}, {"frequency_cm-1": 413, "symmetry": "Bg", "allowed_in": "Raman", "gruneisen_parameter": 1.08, "slope_cm-1_per_GPa": 3.1, "kinetic_energy_and_motion": "O 100%; stretches Ta–O"}, {"frequency_cm-1": 439, "symmetry": "Ag", "allowed_in": "Raman", "gruneisen_parameter": 1.6, "slope_cm-1_per_GPa": 4.9, "kinetic_energy_and_motion": "O 99%"}, {"frequency_cm-1": 440, "symmetry": "Bu", "allowed_in": "infrared", "gruneisen_parameter": 1.29, "slope_cm-1_per_GPa": 4.0, "kinetic_energy_and_motion": "O 95%; stretches Ta–O"}, {"frequency_cm-1": 455, "symmetry": "Bg", "allowed_in": "Raman", "gruneisen_parameter": 1.02, "slope_cm-1_per_GPa": 3.3, "kinetic_energy_and_motion": "O 99%; stretches Ta–O"}, {"frequency_cm-1": 467, "symmetry": "Ag", "allowed_in": "Raman", "gruneisen_parameter": 0.72, "slope_cm-1_per_GPa": 2.4, "kinetic_energy_and_motion": "O 98%; stretches Ta–O"}, {"frequency_cm-1": 500, "symmetry": "Ag", "allowed_in": "Raman", "gruneisen_parameter": 1.06, "slope_cm-1_per_GPa": 3.7, "kinetic_energy_and_motion": "O 99%"}, {"frequency_cm-1": 513, "symmetry": "Bu", "allowed_in": "infrared", "gruneisen_parameter": 1.02, "slope_cm-1_per_GPa": 3.7, "kinetic_energy_and_motion": "O 96%"}, {"frequency_cm-1": 520, "symmetry": "Bg", "allowed_in": "Raman", "gruneisen_parameter": 1.21, "slope_cm-1_per_GPa": 4.4, "kinetic_energy_and_motion": "O 93%; stretches Ta–O"}, {"frequency_cm-1": 560, "symmetry": "Bu", "allowed_in": "infrared", "gruneisen_parameter": 1.13, "slope_cm-1_per_GPa": 4.5, "kinetic_energy_and_motion": "O 98%; stretches Ta–O"}, {"frequency_cm-1": 586, "symmetry": "Bu", "allowed_in": "infrared", "gruneisen_parameter": 1.17, "slope_cm-1_per_GPa": 4.8, "kinetic_energy_and_motion": "O 91%; stretches Ta–O"}, {"frequency_cm-1": 616, "symmetry": "Ag", "allowed_in": "Raman", "gruneisen_parameter": 1.36, "slope_cm-1_per_GPa": 5.9, "kinetic_energy_and_motion": "O 98%; stretches Ta–O"}, {"frequency_cm-1": 637, "symmetry": "Au", "allowed_in": "infrared", "gruneisen_parameter": 1.03, "slope_cm-1_per_GPa": 4.6, "kinetic_energy_and_motion": "O 100%; stretches Ta–O"}, {"frequency_cm-1": 725, "symmetry": "Ag", "allowed_in": "Raman", "gruneisen_parameter": 0.86, "slope_cm-1_per_GPa": 4.4, "kinetic_energy_and_motion": "O 100%; stretches Ta–O"}], "bulk_modulus_GPa": 142, "percent_change_of_axes_for_1_percent_of_volume": {"a": 0.28, "b": 0.34, "c": 0.39}}, "ground_state": {"method": "r²SCAN", "program": "dft", "energy_above_hull_meV_per_atom": 38, "magnetic_order": "antiferromagnetic"}, "notes_on_the_results": {"notes": ["A separate calculation of its harmonic spectrum, by frozen waves, found no imaginary mode at its own wavevectors.", "The remaining notes are on the crystal's structure and ground state.", "Where a spin is spread over several atoms, as here, the gap in r²SCAN was typically about half of HSE06's in our tests."]}, "run_times": {"this_property": ["r²SCAN relaxation in a fixed cell, 9 runs (38 atoms, 72 k-points, spin-polarised): from 86 s (3 steps) to 2.4 min (6 steps) on 16 vCPUs (AMD EPYC), summing to 17 min.", "r²SCAN finite-difference Γ-point phonons with their ground state, 3 runs (38 atoms, 48 k-points, spin-polarised): 36 to 40 min each on 16 vCPUs (AMD EPYC), summing to 1.9 h.", "Together these used 35 vCPU-hours."]}}